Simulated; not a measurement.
{"formula": "Ti3O3N2", "space_group": "Cm", "property": "band gap under pressure", "method": {"name": "r²SCAN, from cells of slightly less and more volume with the shape and atoms relaxed, at 0 K", "program": "dft", "known_error": "In our tests of r²SCAN on nine mostly stiff crystals without moments, the gap's dE/d ln V was on average 1.0 eV from the measured one and its dE/dP 7 meV per GPa, though a soft crystal's error per GPa can be many times that."}, "notes": ["The remaining notes are on the crystal's structure and ground state.", "The gap in r²SCAN is typically 20 to 30% too narrow, by our tests."], "caution": "Some of these results are doubtful; see the notes after them.", "values": {"gap_slope_with_pressure_meV_per_GPa": 3.6, "gap_slope_with_log_volume_eV": -0.73, "least_direct_gap_slope_with_log_volume_eV": -0.69, "hydrostatic_bulk_modulus_GPa": 203}, "structure": {"cell": {"a": 9.694, "b": 3.821, "c": 9.836, "beta": 90.53}, "sites": [["Ti", "2a", 0, 0, 0], ["Ti", "2a", 0.0014, 0, 0.3748], ["Ti", "2a", 0.0543, 0, 0.6832], ["Ti", "2a", 0.6549, 0, 0.1916], ["Ti", "2a", 0.7138, 0, 0.4907], ["Ti", "2a", 0.7195, 0, 0.8739], ["O", "2a", 0.5389, 0, 0.0047], ["O", "2a", 0.6077, 0, 0.6855], ["O", "2a", 0.807, 0, 0.0492], ["O", "2a", 0.8089, 0, 0.3159], ["O", "2a", 0.8961, 0, 0.8117], ["O", "2a", 0.9017, 0, 0.5518], ["N", "2a", 0.0918, 0, 0.1791], ["N", "2a", 0.1591, 0, 0.8622], ["N", "2a", 0.1647, 0, 0.5137], ["N", "2a", 0.5487, 0, 0.3611]], "relaxed_in": "r²SCAN", "starting_structure": "a calculated one from the Alexandria database"}, "ground_state": {"method": "r²SCAN", "program": "dft", "energy_above_hull_meV_per_atom": 10, "band_gap_eV": 1.96, "magnetic_order": "none"}, "notes_on_the_results": {"notes": ["With 2% less and more volume (steps of 0.02 in ln V), and the shape and atoms relaxed, the pressure changes by +4.23 and −3.88 GPa, which is a bulk modulus of 203 GPa. Each 1% of volume changes a by 0.40%, b by 0.22% and c by 0.38%, and the angles too.", "The r²SCAN gap changes by +15 meV when squeezed and by −14 meV when stretched, so dE/d ln V is −0.73 eV and dE/dP is 3.6 meV per GPa.", "The least direct gap changes by +15 meV when squeezed and by −13 meV when stretched, so its dE/d ln V is −0.69 eV and its dE/dP is 3.4 meV per GPa.", "A slope of under 1 eV in the volume is within the method's error, so even its sign is unsure."]}, "run_times": {"this_property": ["r²SCAN relaxation in a fixed cell, 7 runs (16 atoms, 240 k-points): from 22 s (4 steps) to 42 s (6 steps) on 16 vCPUs (AMD EPYC), summing to 3.9 min.", "r²SCAN single point with band energies, 3 runs (16 atoms, 48 k-points, bands at 53 k-points): 21 to 24 s each on 4 vCPUs (AMD EPYC), summing to 69 s.", "Together these used 67 vCPU-minutes."]}}